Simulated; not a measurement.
{"formula": "ScPtGaGe", "space_group": "C2/m", "property": "optical response and colour of a metal", "method": {"name": "r²SCAN", "program": "dft", "known_error": "In our tests on 21 metals, its reflectance near 633 nm missed the measured one by 4 percentage points in the median, but by 19 to 28 in copper, TiN and AuAl₂, and in an earlier test by 38 in VN."}, "notes": ["The spectrum is that of independent particles, without local fields or spin–orbit coupling. The free electrons' damping isn't calculated, but taken as 0.1 eV. The transitions between bands are smeared by 0.1 eV, and their lifetimes, which would smooth peaks and dips, are left out.", "A reflectance is a flat surface's at normal incidence, and the colour is that of its mirror reflection in daylight. They and ε are means over polarisations. The film is free-standing and has that mean ε, and the sunlight is AM1.5G. The sphere is far smaller than the wavelength, and a value for a range is a mean over photon energy.", "The lowest plasmon is taken as the first energy at which ε₁ rises through zero with an ε₂ under 2, or under 5 if that zero is sharp. The strongest peak of energy loss can lie far higher. Over 8 eV ε₁ often grazes zero, so the plasmon can be many eV wide, and another zero could have counted. Its energy hasn't been tested against measurement."], "structure": {"cell": {"a": 9.857, "b": 4.218, "c": 6.524, "beta": 91.42}, "sites": [["Sc", "4i", 0.0832, 0, 0.2476], ["Pt", "4i", 0.201, 0, 0.7412], ["Ga", "4i", 0.372, 0, 0.0447], ["Ge", "4i", 0.3755, 0, 0.4552]], "relaxed_in": "r²SCAN", "starting_structure": "a calculated one from the Open Quantum Materials Database"}, "values": {"unscreened_plasma_energy_of_free_electrons_eV": 3.8, "least_unscreened_plasma_energy_over_polarisations_eV": 3.34, "polarisation_of_plasmon_and_onset": "in the direction in which the crystal conducts best", "lowest_plasmon_eV": 16.02, "interband_onset_eV": null, "reflectance_percent": {"450 nm": 52, "550 nm": 53, "633 nm": 53, "650 nm": 53}, "permittivity_at_633_nm": {"ε1": 4.8, "ε2": 22}, "interband_ε2": {"0.5 eV": 34, "0.75 eV": 24, "1 eV": 24, "1.25 eV": 28, "1.5 eV": 27, "2 eV": 22, "3 eV": 17, "5 eV": 10}, "colour_CIELAB": {"L*": 78, "a*": 0, "b*": 1, "C*": 1}, "sunlight_absorbed_by_an_opaque_piece_percent": 45, "daylight_through_a_10_nm_film_percent": 21, "width_of_hyperbolic_range_eV": 0.0, "absorption_of_a_small_sphere_in_water_um2_per_um3": {"400 to 700 nm": 12, "700 to 1350 nm": 4.3}, "mean_interband_ε2_from_800_to_2500_nm": 27}, "ground_state": {"method": "r²SCAN", "program": "dft", "energy_above_hull_meV_per_atom": 68, "magnetic_order": "none"}, "notes_on_the_results": {"notes": ["The free electrons' plasma energy is 3.80 eV (4.3 at 22° from a, 3.6 along b and 3.3 at 24° from c). The plasmon is given for light polarised in the direction in which the crystal conducts best. That polarisation's ε₁ first rises through zero at 0.78 eV, but with an ε₂ of 27 that is too damped to count as a plasmon. The lowest zero that is sharp, or has little loss, is the plasmon at 16.02 eV.", "Up to 8 eV, the mean ε₂ of the transitions between bands has a local peak of 28 at 1.4 eV. For light polarised in the direction in which the crystal conducts best, the ε₂ of the transitions between bands is already over 1 at 0.3 eV, the lowest energy that is looked at, so no onset is given. A clear window, in which it stays under 1 just above the plasmon, is looked for only where the plasmon lies under 5 eV.", "At 633 nm, by axis, ε is −2.3 + 23i at 17° from a, 6.9 + 25i at 19° from c and 9.9 + 18i along b. Depending on the polarisation, the reflectance runs from 47 to 57%, a contrast of 10 points.", "The absorption of a small sphere of it in water has no strong, clear peak between 0.5 and 5 eV, but rises to 51 μm² per μm³ by 5 eV. The sphere's plasmon needs ε₁ near −3.5 and a small ε₂.", "From 1.63 eV to 6.05 eV, ε₁ is negative for one polarisation and positive for another, and that is the widest of several such stretches. But to count as hyperbolic it has to be larger in size than ε₂ in both, and no such range is 0.05 eV wide. Within that stretch it comes nearest at 2.97 eV, where ε is −4.2 + 16i nearly perpendicular to the bc plane and 4.2 + 17i along b."]}, "run_times": {"this_property": ["r²SCAN single point with independent-particle optics (8 atoms, 480 k-points, 240-point k-mesh for the optics, 118 bands, k·p interpolation between the k-points): 2.2 min on 4 vCPUs (AMD EPYC)."]}}